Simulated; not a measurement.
{"film": "organosilicate glass (SiCOH) with CH₂ as a quarter of its bridges", "guest": "La", "method": "Plane-wave PAW DFT in our DFT code, at Γ, in fixed periodic cells with one added atom of the guest. Many starts were proposed by a learned potential, and r²SCAN found every structure here, with a cutoff of 330 eV, coarse grids and a held total spin. Energies are single points at those structures, with a free spin and the program's search for lower electronic states, in r²SCAN, r²SCAN+rVV10 and PBEsol at 570 eV, and in HSE06 and DD-PBE0 at 510 eV. (The cutoffs are smooth, and the program's warnings quote their upper ends, 10% higher.) Another method may prefer another site, spin or path than r²SCAN's. DD-PBE0 is PBE0 with 1/ε∞ of exact exchange, here 0.44. A full shell with a wide gap was tested for a magnetic state only in r²SCAN. There is no spin–orbit coupling, and no thermal or zero-point term. A cell's highest filled and lowest empty Kohn–Sham levels are given where they lie at the guest, shifted for its images, which can put them outside the gap.", "cells": "The film is modelled by 5 periodic cells, with no surface, which were chosen from 12 for a low energy and a wide gap. Each was built from chosen groups, with no dangling bond, by Wooten, Winer and Weaire's bond switching on our own rough springs, at a chosen 1.75 g/cm³, so its chemistry is assumed, and a deposited film has more defects. The learned potential PET-MAD-S 1.6 then relaxed each, with or without a brief anneal, and kept whichever of 50 or more local disturbances lowered it, and r²SCAN+rVV10 relaxed it to zero stress. This record uses 3 of them.", "check_against_measurements": "We found no measured energy of solution or charge level to check these against. Ten ions' bonds in silica, two silicate glasses and As₂Se₃ were a mean of 3.7% from those in X-ray absorption, and mostly too long, which missed our mark of 3%. The measured ions have compensating charges nearby, which these lack, and six are in a glass of another composition.", "known_errors": "Cells scatter by a median 0.14 eV, and in 10 trials another seed's first search moved the stablest energy by a mean of 0.15 eV (each about 6% of a typical one), and at worst by 0.65 eV. In cells four times as large, 9 energies at charge +1 moved by a mean of 0.02 eV (about 1%), 16 at +2 by 0.10 eV (2%), and 10 at higher charges by 0.25 eV (5%), and at worst by 0.53 eV. About a tenth of charged sites have a potential that is centred away from the guest, and can be further off. VASP's r²SCAN, at the same structures, differed from 21 energies of solution by a mean of 0.04 eV (1.5%). A search twice as hard found a site over 0.1 eV lower for 16 of 81 charges, and ended that much higher for 3. Real films have rarer and deeper sites, and other defects, than a few small cells do, and their density may differ.", "film_alone": {"atoms_in_a_cell": {"Si": 32, "C": 16, "O": 48, "H": 32}, "density_g_per_cm3": 1.85, "r²SCAN_permittivity_at_Γ_as_a_median_of_three_cells": {"static": 3.51, "optical": 2.25}, "gap_at_Γ_eV": {"r²SCAN": 5.6, "r²SCAN+rVV10": 5.43, "PBEsol": 5.04, "HSE06": 6.34, "DD-PBE0": 8.67}}, "definitions": "An energy of solution is that of moving one atom from its own crystal (fcc La, relaxed in each semilocal method on a dense mesh), or from the vacuum, to the lowest site found in a cell. Any electrons go to or from the middle of that method's gap. A real contact sets another Fermi level, and each eV higher adds the charge × 1 eV, so a negative energy needn't mean that the metal dissolves. A charge is the whole cell's, and needn't be the guest's oxidation state. Its images are corrected by Kumagai and Oba's scheme. Charges from 0 to +3 were tried. A learned potential relaxed over 100 starts in a cell, in its voids and its bonds, and at each charge r²SCAN relaxed the lowest few and some others. In cell 3 r²SCAN also started from low sites found there for Y. The guest replaces no atom, so a slow reaction with the film could end lower. A charge has values only if r²SCAN leaves no loose electron, hole or spin in the film in at least half of the cells, though the film's own bonds may take up or give a pair of electrons. A level under 0 or over the gap lies in a band. Two of the film's atoms count as bonded up to 0.33 Å over their covalent radii's sum, unless both are Si, Ge, B or P and they share two or more N, O or C neighbours. A bond is listed as broken or made only if their distance also changes by over 0.5 Å, and a metal's contacts with metals, Si or Ge aren't listed.", "stablest_charge_at_mid-gap": {"r²SCAN": "+1", "r²SCAN+rVV10": "+1", "PBEsol": "+1", "HSE06": "+1", "DD-PBE0": "+1"}, "its_mean_energy_of_solution_eV": {"from_its_crystal": {"r²SCAN": -0.59, "r²SCAN+rVV10": -0.8, "PBEsol": -0.18}, "from_the_free_atom": {"r²SCAN": -4.52, "r²SCAN+rVV10": -5.01, "PBEsol": -4.92, "HSE06": -4.45, "DD-PBE0": -4.65}}, "references'_moments_μB": {"the_free_atom": {"r²SCAN": 3.0, "r²SCAN+rVV10": 3.0, "PBEsol": 1.0, "HSE06": 1.0, "DD-PBE0": 3.0}}, "mean_charge_levels_over_the_valence_edge_eV": {"r²SCAN": {"+3/+1": 1.49, "+1/0": 4.34}, "r²SCAN+rVV10": {"+3/+1": 1.49, "+1/0": 4.3}, "PBEsol": {"+3/+1": 1.38, "+1/0": 4.08}, "HSE06": {"+3/+1": 2.12, "+1/0": 5.03}, "DD-PBE0": {"+3/+2": 3.45, "+2/+1": 3.49, "+1/0": 6.48}}, "methods_agree_on": {"the_stablest_charge": true, "the_sign_from_its_crystal": true, "the_sign_from_the_free_atom": true}, "by_charge": {"0": {"mean_from_its_crystal_eV": {"r²SCAN": 0.95, "r²SCAN+rVV10": 0.78, "PBEsol": 1.38}, "mean_from_the_free_atom_eV": {"r²SCAN": -2.98, "r²SCAN+rVV10": -3.43, "PBEsol": -3.36, "HSE06": -2.59, "DD-PBE0": -2.51}, "r²SCAN_lowest_sites": {"cell 1": {"from_its_crystal_eV": 1.08, "film's_bonds_changed": {"broken": {"C–H": 1}}, "neighbours_Å": "H 2.13, C 2.59, O 2.72, O 2.80, O 2.85", "guest's_Bader_charge_e": 1.49, "cell's_moment_μB": 1.0, "guest's_Hirshfeld_moment_μB": 0.69, "highest_filled_level": {"over_the_film's_valence_edge_eV": 4.37, "share_on_the_guest": 0.51}, "atoms_within_3.6_Å_of_the_guest_xyz": "H -0.64 -2.01 0.31; C -2.22 0.18 -1.31; O -1.16 -0.32 2.44; O 2.35 1.00 1.15; H -2.01 -0.76 -1.84; O -0.21 1.97 -2.05; Si -1.87 1.69 -2.22; O 1.94 2.66 -0.77; H 1.97 -2.69 -0.65; O 1.25 -0.21 3.18"}, "cell 2": {"from_its_crystal_eV": 1.17, "film's_bonds_changed": {"broken": {"C–H": 1}, "made": {"Si–H": 1}}, "neighbours_Å": "H 2.32, C 2.54, O 2.60, O 3.04, O 3.06, O 3.23", "guest's_Bader_charge_e": 1.54, "cell's_moment_μB": 1.0, "guest's_Hirshfeld_moment_μB": 0.78, "highest_filled_level": {"over_the_film's_valence_edge_eV": 3.59, "share_on_the_guest": 0.61}, "lowest_empty_level": {"over_the_film's_valence_edge_eV": 4.48, "share_on_the_guest": 0.93}, "atoms_within_3.6_Å_of_the_guest_xyz": "H -2.17 0.36 0.73; C 0.37 -1.30 2.15; O -2.11 0.47 -1.44; H 0.17 -2.25 1.62; H 1.71 1.99 -1.50; O 2.50 0.40 1.67; O -0.13 0.68 -2.98; O 3.03 -0.76 -0.84; Si 2.18 -1.12 2.36; Si -3.39 0.69 -0.29; H -2.37 0.07 2.60; Si -1.73 0.88 -2.97"}, "cell 3": {"from_its_crystal_eV": 0.6, "film's_bonds_changed": {"broken": {"Si–O": 1, "C–H": 1}, "made": {"Si–H": 1}}, "neighbours_Å": "O 2.20, C 2.50, O 2.65, O 2.70, O 2.78, O 3.15", "guest's_Bader_charge_e": 1.71, "cell's_moment_μB": 1.0, "guest's_Hirshfeld_moment_μB": 0.5, "highest_filled_level": {"over_the_film's_valence_edge_eV": 4.8, "share_on_the_guest": 0.41}, "atoms_within_3.6_Å_of_the_guest_xyz": "O 0.57 1.87 1.00; C -0.99 -1.13 1.99; O -1.91 -0.18 -1.83; O 0.40 -0.89 -2.52; H -1.05 -0.17 2.52; O 2.23 0.57 -1.56; O 1.57 -2.29 1.50; Si 0.16 3.34 0.58; Si 0.27 -2.25 2.55; Si -1.14 -0.87 -3.10; Si 1.86 -0.25 -2.96"}}}, "+1": {"mean_from_its_crystal_eV": {"r²SCAN": -0.59, "r²SCAN+rVV10": -0.8, "PBEsol": -0.18}, "mean_from_the_free_atom_eV": {"r²SCAN": -4.52, "r²SCAN+rVV10": -5.01, "PBEsol": -4.92, "HSE06": -4.45, "DD-PBE0": -4.65}, "r²SCAN_lowest_sites": {"cell 1": {"from_its_crystal_eV": -0.26, "charge_correction_in_that_eV": 0.47, "film's_bonds_changed": {"broken": {"C–H": 1}}, "neighbours_Å": "H 2.10, O 2.52, C 2.53, O 2.63, O 2.78, O 2.80, H 2.91", "guest's_Bader_charge_e": 2.07, "cell's_moment_μB": 0, "highest_filled_level": {"over_the_film's_valence_edge_eV": 0.33, "share_on_the_guest": 0.13}, "lowest_empty_level": {"over_the_film's_valence_edge_eV": 3.68, "share_on_the_guest": 0.92}, "atoms_within_3.6_Å_of_the_guest_xyz": "H -1.44 -0.78 -1.32; O -0.25 1.65 1.88; C 1.86 1.54 -0.77; O 1.25 -1.37 1.87; O -2.34 1.39 0.56; O 0.56 0.13 -2.74; H 2.67 0.79 -0.80; H 2.10 -1.74 -1.01; Si 1.14 1.66 -2.41; Si -1.89 1.86 2.09; H -3.12 -1.12 -0.81; H 1.10 -3.18 -0.70; C 2.07 -2.71 -0.50; O -0.20 2.61 -2.27"}, "cell 2": {"from_its_crystal_eV": -0.09, "charge_correction_in_that_eV": 0.5, "film's_bonds_changed": {"broken": {"C–H": 1}}, "neighbours_Å": "H 2.07, C 2.51, O 2.61, O 2.89, O 2.90, O 2.92, O 3.25", "guest's_Bader_charge_e": 2.07, "cell's_moment_μB": 0, "highest_filled_level": {"over_the_film's_valence_edge_eV": 0.35, "share_on_the_guest": 0.15}, "lowest_empty_level": {"over_the_film's_valence_edge_eV": 3.55, "share_on_the_guest": 0.95}, "atoms_within_3.6_Å_of_the_guest_xyz": "H -1.82 -0.42 0.90; C 0.28 -2.25 -1.07; O -0.12 0.00 -2.61; H -0.74 -2.51 -0.73; O 2.32 -1.03 1.39; O 2.78 0.64 -0.50; O 1.04 2.08 -1.75; Si 0.30 -1.63 -2.76; O -1.66 2.63 0.96; Si 3.15 0.34 1.06; O 2.39 1.48 1.90; Si 0.26 1.54 -3.13; O -2.86 1.74 -1.12"}, "cell 3": {"from_its_crystal_eV": -1.42, "charge_correction_in_that_eV": 0.47, "film's_bonds_changed": {"broken": {"Si–O": 1, "C–H": 1}, "made": {"Si–H": 1}}, "neighbours_Å": "O 2.14, C 2.50, O 2.58, O 2.63, O 2.68, O 2.81, O 3.19", "guest's_Bader_charge_e": 2.18, "cell's_moment_μB": 0, "highest_filled_level": {"over_the_film's_valence_edge_eV": 0.37, "share_on_the_guest": 0.11}, "lowest_empty_level": {"over_the_film's_valence_edge_eV": 4.15, "share_on_the_guest": 0.9}, "atoms_within_3.6_Å_of_the_guest_xyz": "O -0.04 2.02 0.71; C -1.41 -0.82 1.90; O 0.04 -0.64 -2.50; O 1.93 0.75 -1.63; O 1.09 -1.97 1.46; O -2.22 0.12 -1.72; H -1.44 0.15 2.41; O 2.91 1.12 0.69; Si -0.22 -1.98 2.54; Si 1.50 -0.04 -3.03; Si -1.52 -0.59 -3.03; O 2.96 -1.90 -0.34"}}}, "+2": {"mean_from_its_crystal_eV": {"r²SCAN": 0.76, "r²SCAN+rVV10": 0.45, "PBEsol": 1.03}, "mean_from_the_free_atom_eV": {"r²SCAN": -3.17, "r²SCAN+rVV10": -3.77, "PBEsol": -3.72, "HSE06": -3.33, "DD-PBE0": -3.8}, "r²SCAN_lowest_sites": {"cell 1": {"from_its_crystal_eV": 0.66, "charge_correction_in_that_eV": 1.82, "film's_bonds_changed": "none", "neighbours_Å": "H 2.54, O 2.63, O 2.64, O 2.68, O 2.69, O 2.77, O 2.86, O 2.88, O 2.93, O 3.02", "guest's_Bader_charge_e": 1.75, "cell's_moment_μB": 1.0, "guest's_Hirshfeld_moment_μB": 0.67, "highest_filled_level": {"over_the_film's_valence_edge_eV": 2.35, "share_on_the_guest": 0.56}, "lowest_empty_level": {"over_the_film's_valence_edge_eV": 3.28, "share_on_the_guest": 0.86}, "atoms_within_3.6_Å_of_the_guest_xyz": "H -0.87 -1.90 1.45; O 1.61 0.73 -1.95; O 0.67 1.20 2.26; O -1.27 2.27 -0.65; O -0.71 -2.16 -1.43; O -1.76 0.56 2.07; O 1.79 -1.74 -1.40; O 1.09 2.66 0.28; O -2.90 0.37 -0.18; C -1.91 -2.05 1.05; O 3.02 -0.06 0.07; Si -2.80 -0.44 1.25; Si 2.74 -0.40 -1.50; Si -0.62 0.80 3.21; Si 0.61 -2.35 -2.36; Si 0.00 3.31 -0.75; Si 1.43 2.63 1.89; Si -2.90 1.96 -0.66; Si -1.58 -3.19 -0.39"}, "cell 2": {"from_its_crystal_eV": 1.09, "charge_correction_in_that_eV": 1.86, "film's_bonds_changed": "none", "neighbours_Å": "O 2.56, O 2.58, O 2.62, H 2.73, O 2.83, O 2.87, O 2.92", "guest's_Bader_charge_e": 1.73, "cell's_moment_μB": 1.0, "guest's_Hirshfeld_moment_μB": 0.75, "highest_filled_level": {"over_the_film's_valence_edge_eV": 1.75, "share_on_the_guest": 0.66}, "lowest_empty_level": {"over_the_film's_valence_edge_eV": 2.33, "share_on_the_guest": 0.94}, "atoms_within_3.6_Å_of_the_guest_xyz": "O -1.50 1.73 1.14; O 1.41 1.31 -1.71; O 0.28 -0.85 -2.46; H 1.06 -2.51 -0.12; O -2.52 0.88 -0.95; O 2.83 -0.35 -0.33; O 0.83 2.18 1.76; Si 0.61 0.68 -3.06; O 2.62 0.47 2.08; Si 2.98 1.11 -1.16; C 0.68 -3.19 -0.90; Si -2.83 1.98 0.20; Si -0.65 2.71 2.17; H -0.34 -3.48 -0.60"}, "cell 3": {"from_its_crystal_eV": 0.53, "charge_correction_in_that_eV": 1.85, "film's_bonds_changed": "none", "neighbours_Å": "O 2.45, O 2.51, O 2.52, O 2.63, O 2.64, H 2.85", "guest's_Bader_charge_e": 1.75, "cell's_moment_μB": 1.0, "guest's_Hirshfeld_moment_μB": 0.64, "highest_filled_level": {"over_the_film's_valence_edge_eV": 1.74, "share_on_the_guest": 0.52}, "lowest_empty_level": {"over_the_film's_valence_edge_eV": 2.48, "share_on_the_guest": 0.93}, "atoms_within_3.6_Å_of_the_guest_xyz": "O 0.89 -1.96 -1.16; O 1.31 1.52 -1.51; O -1.72 0.49 1.77; O 0.66 0.45 2.50; O -1.07 2.21 -0.99; H -1.84 -1.96 -0.93; H -0.55 -2.32 1.80; H 1.22 -2.41 1.55; C 0.27 -2.95 1.42; Si 0.18 2.63 -2.01; Si -0.82 0.90 3.09; Si 0.10 -3.31 -0.42; O 2.91 -0.66 1.89"}}}, "+3": {"mean_from_its_crystal_eV": {"r²SCAN": 2.03, "r²SCAN+rVV10": 1.65, "PBEsol": 2.09}, "mean_from_the_free_atom_eV": {"r²SCAN": -1.9, "r²SCAN+rVV10": -2.56, "PBEsol": -2.65, "HSE06": -2.35, "DD-PBE0": -2.92}, "r²SCAN_lowest_sites": {"cell 1": {"from_its_crystal_eV": 1.61, "charge_correction_in_that_eV": 4.02, "film's_bonds_changed": "none", "neighbours_Å": "O 2.51, O 2.52, O 2.52, O 2.55, O 2.66, O 2.66, O 2.75, O 2.81, O 3.00", "guest's_Bader_charge_e": 2.3, "cell's_moment_μB": 0, "lowest_empty_level": {"over_the_film's_valence_edge_eV": 0.39, "share_on_the_guest": 0.96}, "atoms_within_3.6_Å_of_the_guest_xyz": "O -1.24 2.05 -0.75; O 0.66 0.98 2.22; O 1.54 0.63 -1.89; O -1.60 0.10 1.98; O 1.03 2.44 0.28; O -0.78 -2.24 -1.21; O 1.67 -1.79 -1.26; O -2.80 0.18 -0.19; O 2.99 -0.15 0.11; Si 2.69 -0.52 -1.46; Si -2.91 -0.64 1.25; Si -0.01 3.18 -0.75; Si -0.61 0.58 3.23; Si 0.51 -2.48 -2.21; Si 1.42 2.45 1.90; Si -2.90 1.77 -0.70"}, "cell 2": {"from_its_crystal_eV": 2.7, "charge_correction_in_that_eV": 4.1, "film's_bonds_changed": "none", "neighbours_Å": "O 2.45, O 2.49, O 2.54, O 2.65, O 2.68, H 2.76, O 2.80", "guest's_Bader_charge_e": 2.33, "cell's_moment_μB": 0, "lowest_empty_level": {"over_the_film's_valence_edge_eV": -0.62, "share_on_the_guest": 0.97}, "atoms_within_3.6_Å_of_the_guest_xyz": "O 1.24 1.28 -1.68; O -1.52 1.60 1.16; O 0.18 -0.87 -2.38; O 2.62 -0.33 -0.29; O -2.36 0.83 -0.97; H 1.02 -2.56 -0.12; O 0.78 2.07 1.72; Si 0.54 0.62 -3.11; Si 2.86 1.10 -1.15; O 2.57 0.43 2.13; C 0.55 -3.22 -0.87; Si -2.84 1.89 0.19; Si -0.69 2.62 2.19; Si 3.24 -0.72 1.22; H -0.46 -3.49 -0.53"}, "cell 3": {"from_its_crystal_eV": 1.78, "charge_correction_in_that_eV": 4.08, "film's_bonds_changed": "none", "neighbours_Å": "O 2.40, O 2.44, O 2.45, O 2.52, O 2.61, O 2.76", "guest's_Bader_charge_e": 2.3, "cell's_moment_μB": 0, "lowest_empty_level": {"over_the_film's_valence_edge_eV": 0.13, "share_on_the_guest": 0.95}, "atoms_within_3.6_Å_of_the_guest_xyz": "O 0.59 -1.93 -1.28; O 0.40 0.55 2.34; O 1.20 1.47 -1.56; O -1.93 0.34 1.57; O -1.20 2.04 -1.10; O 2.36 -0.53 1.32; H -0.81 -2.39 1.69; H 0.96 -2.53 1.41; H -2.17 -2.02 -1.06; Si -1.13 0.85 2.94; C -0.01 -3.02 1.26; Si 0.02 2.55 -2.13; Si -0.20 -3.34 -0.58; Si 1.89 -0.06 2.86; Si 2.04 -1.98 -2.17"}}}}, "run_times": ["the guest's starting places, by geometry alone, 3 runs: 14 to 15 s each on 4 vCPUs (AMD EPYC).", "relaxations with a learned potential, and not DFT, 24 runs (129 atoms): 8 to 38 s each on one shared H100.", "relaxations at each charge, in r²SCAN at the searches' cutoff, in our DFT code, 3 runs (129 atoms): 122 to 135 s each on one H200.", "single points in r²SCAN, then r²SCAN+rVV10, then PBEsol, with the search for lower states, in our DFT code, 15 runs (128 to 129 atoms): 62 to 628 s each on 8 vCPUs (AMD EPYC, AMD EPYC 9755, Intel Xeon).", "single points in HSE06, then DD-PBE0, with the search for lower states, in our DFT code, 3 runs (128 atoms): 14 to 16 s each on one H200.", "relaxations of the film with the guest taken out, in r²SCAN at the searches' cutoff, in our DFT code, 5 runs (128 atoms): 326 to 672 s each on 4 vCPUs (AMD EPYC, AMD EPYC 9755, Intel Xeon).", "single points in r²SCAN, with the search for lower states, in our DFT code, 4 runs (128 atoms): 110 to 167 s each on 8 vCPUs (AMD EPYC, AMD EPYC 9755, AMD EPYC 9845).", "single points in HSE06, then DD-PBE0, with the search for lower states, in our DFT code, 8 runs (129 atoms): 18 to 33 s each on one H100.", "single points in HSE06, then DD-PBE0, with the search for lower states, in our DFT code, 4 runs (129 atoms): 236 to 737 s each on 16 vCPUs (Intel Xeon).", "relaxations at each charge, in r²SCAN at the searches' cutoff, in our DFT code, 5 runs (129 atoms): 114 to 1,331 s each on 4 vCPUs (AMD EPYC, Intel Xeon).", "the free atom in r²SCAN, in our DFT code (1 atoms): 119 s on 8 vCPUs (AMD EPYC).", "the free atom in r²SCAN+rVV10, in our DFT code (1 atoms): 150 s on 8 vCPUs (AMD EPYC).", "the free atom in PBEsol, in our DFT code (1 atoms): 238 s on 8 vCPUs (AMD EPYC).", "the free atom in HSE06, in our DFT code (1 atoms): 66 s on 8 vCPUs (AMD EPYC).", "the free atom in DD-PBE0, in our DFT code (1 atoms): 379 s on 8 vCPUs (AMD EPYC).", "the guest's own crystal, relaxed in r²SCAN, in our DFT code (1 atoms): 37 s on 8 vCPUs (AMD EPYC).", "the guest's own crystal, relaxed in r²SCAN+rVV10, in our DFT code (1 atoms): 22 s on 8 vCPUs (AMD EPYC).", "the guest's own crystal, relaxed in PBEsol, in our DFT code (1 atoms): 11 s on 8 vCPUs (AMD EPYC)."]}